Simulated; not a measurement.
{"formula": "Ba2Ti6O13", "space_group": "C2/m", "property": "barrier to an ion's migration", "of": {"ion": "Ba", "charge": 2, "mechanism": "interstitial", "path": "the easiest"}, "method": {"name": "r²SCAN+U (U = 1.4 eV on Ti) in a supercell, on paths from nudged elastic bands in the learned potential PET-OMat", "program": "The DFT code, with UPET 0.3.1 and ASE 3.30 for the paths", "known_error": "For insulators' own interstitials we have compared only four barriers with measurements, and plain r²SCAN was 0.2 to 0.4 eV too low for F in three fluorites, and 0.06 for Ag in AgBr; the highest of those barriers is about 1.0 eV; none of those tests was on a magnet."}, "notes": ["The barrier is the least energy, above the lowest form of one isolated interstitial, at which the hops that were found join into an endless path. The energy to make the interstitial, its binding to other defects, and zero-point motion are left out.", "The supercell has 84 atoms and repeats every 9.6 Å, with the crystal's lattice held. The interstitial is made by adding Ba²⁺, against a uniform background charge, so no polaron goes with it.", "The potential's own figures, the hops' lengths and the size corrections come from structures that the learned potential PET-OMat relaxed and DFT didn't. The potential was trained on PBE, and has no notion of charge.", "Each energy has its own size correction, for the strain between the defect and its periodic copies, which the potential finds in a cell of 252 atoms.", "PET-OMat takes no spins as input, and learned mostly from parallel ones.", "The search follows a limited number of forms and hops, and can miss a lower path.", "Fixed settings of the search for hops, unless a run says otherwise: BFGS relaxes the defect's forms to 0.015 eV/Å or for 150 steps, whichever comes first. Each hop is first relaxed halfway along, in up to 5 of the roomiest ways past the atoms in between. Only hops that may bear on a barrier, and a few more, get a band, by one of those ways. Another way gets one only if its middle lies below that band's top, so a lower way can be missed. A band starts with 5 to 9 images between its ends, and has springs of 1 eV/Å² and the improved tangent. FIRE moves it to 0.3 eV/Å or for 25 steps, and then, with its top image climbing and looser limits for the others, to 0.04 eV/Å or for 80 steps. A band that passes a resting place is split there. A top image that hasn't settled is then moved on its own, by BFGS. A hop is given up if its ends relax to other places, if over 0.12 eV/Å is left on its top image, or if an atom jumps over 2.2 Å between images. In a larger cell BFGS relaxes each form and saddle to 0.01 eV/Å or for 110 steps, with a saddle kept from moving along its band. Any band still running 120 minutes into the search is stopped, and so is any relaxation at 180 minutes.", "Fixed settings of DFT's correction of a hop: it takes up to 10 quasi-Newton steps, which start from the potential's force constants and move no atom over 0.2 Å. They end once the next is predicted to change the energy by under 0.02 eV, or 0.06 after the last that is allowed, and that change is added. A saddle whose first forces reach 0.15 eV/Å (rms) is also tested by a step off it, if any step is left.", "The remaining notes are on the crystal's structure and ground state.", "r²SCAN+U can choose the wrong magnetic order, or give one to a crystal that really has none.", "A U can give moments to a compound with one d electron that really has none, as it does the metal SrVO₃, and VO₂, whose ions really pair."], "values": {"barrier_eV": 2.69, "path_crosses_the_crystal": "along b", "hops_calculated_in_DFT": [{"between": "two like interstitial sites", "length_Å": 3.95, "direction": "along b", "saddle_above_the_lowest_form_eV": 2.69}], "neighbours_of_the_moving_ion": {"at_the_limiting_saddle": "4 O at 2.38 Å and 2 Ti at 3.12 Å", "nearest_other_atom_there": "Ba at 3.48 Å", "nearest_O_there_had_they_not_moved": "2.11 to 2.24 Å"}, "size_correction_in_the_barrier_eV": 0.01, "by_the_learned_potential_alone": {"barrier_eV": 2.59, "energies_along_the_limiting_hop_without_size_correction_eV": [0.0, 0.26, 0.97, 1.98, 2.59, 2.05, 1.03, 0.28, 0.0], "limiting_hop_bows_by_Å": 0.0}}, "structure": {"cell": {"a": 15.175, "b": 3.954, "c": 9.088, "beta": 98.41}, "sites": [["Ba", "4i", 0.4492, 0, 0.2246], ["Ti", "4i", 0.1207, 0, 0.0991], ["Ti", "4i", 0.1689, 0, 0.4435], ["Ti", "4i", 0.2471, 0, 0.7787], ["O", "2a", 0, 0, 0], ["O", "4i", 0.0709, 0, 0.301], ["O", "4i", 0.13, 0, 0.6201], ["O", "4i", 0.1696, 0, 0.9201], ["O", "4i", 0.2358, 0, 0.2461], ["O", "4i", 0.2996, 0, 0.57], ["O", "4i", 0.3754, 0, 0.8896]], "relaxed_in": "r²SCAN+U (U = 1.4 eV on Ti)", "starting_structure": "a calculated one from the Materials Project"}, "ground_state": {"method": "r²SCAN+U", "program": "dft", "energy_above_hull_meV_per_atom": 0, "magnetic_order": "antiferromagnetic"}, "notes_on_the_results": {"notes": ["As the potential relaxes it, without DFT, the interstitial is at (0.00, 0.50, 0.50), with 10 O at 2.80 to 3.19 Å and 4 Ti at 3.39 Å.", "The supercell's net moment is 0.0 μB with the interstitial at rest, and 0.0 at the saddle. Each was started from one pattern of spins, and other states of the spins or orbitals, which weren't searched, could shift the barrier.", "On the potential's interstitial and saddle, r²SCAN+U found forces of 0.35 eV/Å (rms). Relaxing them in r²SCAN+U moved atoms by up to 0.07 Å. That took 3 steps for the interstitial and 8 steps for the saddle.", "No barrier is given for all three directions, since the search in the learned potential found no path in all three directions among the hops of up to 6.3 Å that it screened. Longer hops, and paths by way of any but the lowest few resting places, weren't tried.", "In the supercell the potential has 2.59 eV for the saddle that limits its own easiest path, and on the same structures, with no atom moved, a second potential, MACE-MPA-0, has 2.40 eV."]}, "run_times": {"this_property": ["The learned potential PET-OMat, relaxations and nudged elastic bands for an interstitial's hops, then single points of the smaller cell in MACE-MPA-0 (85 atoms, at least 1 path, minima and saddles relaxed again with 253 atoms): 1.8 min on 16 vCPUs (AMD EPYC).", "The learned potential PET-OMat, finite-difference Hessian to precondition DFT's steps, 2 runs (85 atoms): 44 to 49 s each on 4 vCPUs (Intel Xeon).", "r²SCAN+U single point, 14 runs (85 atoms, 8 k-points, spin-polarised, charged cell): 35 s to 1.9 min each on 16 vCPUs, summing to 15 min.", "Together these used 4.5 vCPU-hours."]}}